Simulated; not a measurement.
{"formula": "BiIn3Te6", "space_group": "P2_1/m", "property": "point defect", "of": {"defect": "Bi on In's site", "site": ["In", "2e", 0.8454, 0.25, 0.3108]}, "method": {"name": "r²SCAN+rVV10 supercell at one k-point, searched from several starting structures in PBEsol, corrected for its size, and set against HSE06's band edges", "program": "VASP 6.6.1, with our DFT code for the band edges and the permittivity, and pydefect 0.10.1 for the correction", "known_error": "This sort of defect wasn't checked systematically, but donors' levels deeper than 0.1 eV were 0.4 eV from measured ones on average, and anion vacancies' 0.6 eV; formation energies were 0.5 eV off for Schottky and Frenkel pairs, nearly all in halides, and a like calculation of neutral oxygen vacancies was 0.8 eV off; those tests had no host whose gap r²SCAN closes."}, "notes": ["Only the nearest neighbours are listed, so longer bonds may be left out.", "The remaining notes are on the crystal's structure and ground state.", "Without spin–orbit coupling, the gap in r²SCAN+rVV10 of a compound of Pb, Bi or Po can be far wider than the real one, as it is in PbTe and Bi₂Te₃."], "caution": "Some of these results are doubtful; see the notes after them.", "values": {"host_band_gap_eV": 0.24, "stable_charges": [0], "further_charges_may_be_stable": true, "transition_levels": [], "formation_energy_with_fermi_level_at_valence_band_top_eV": {"0": 0.0}, "formation_energy_with_fermi_level_in_mid_gap_eV": 0.0, "growth_for_these_energies": {"favours_the_defect": "most", "chemical_potentials_from_elements_at_0_K_eV": {"Bi": -0.67, "In": -1.05}, "in_equilibrium_with": ["the phases into which the crystal would decompose, in its place", "solid Bi₂Te₃ from the Materials Project", "solid In₂Te₃ from our own calculations"]}}, "structure": {"cell": {"a": 12.458, "b": 4.265, "c": 13.889, "beta": 116.92}, "sites": [["Bi", "2e", 0.2268, 0.25, 0.2398], ["In", "2e", 0.2086, 0.25, 0.9373], ["In", "2e", 0.4576, 0.25, 0.6641], ["In", "2e", 0.8454, 0.25, 0.3108], ["Te", "2e", 0.0066, 0.25, 0.7225], ["Te", "2e", 0.2067, 0.25, 0.5665], ["Te", "2e", 0.4352, 0.25, 0.1875], ["Te", "2e", 0.6366, 0.25, 0.5903], ["Te", "2e", 0.6503, 0.25, 0.1016], ["Te", "2e", 0.8723, 0.25, 0.961]], "relaxed_in": "r²SCAN+rVV10", "starting_structure": "a calculated one from the Alexandria database"}, "ground_state": {"method": "r²SCAN+rVV10", "program": "our DFT code", "energy_above_hull_meV_per_atom": 69, "magnetic_order": "none"}, "notes_on_the_results": {"notes": ["Charges from +2 to 0 were calculated, in a supercell of 60 atoms whose images lie 12.5 Å apart. There, at one mean-value k-point, away from Γ, VASP relaxed twelve defect structures with PBEsol, and then, with r²SCAN+rVV10, the best at each charge that the defect held. A relaxation stops, often at its first step in the second functional, once it is predicted to gain under 4 meV more in the first or 8 meV in the second, and that gain is counted. One that runs out of steps may have up to 50 meV left. The size correction (after Kumagai and Oba) uses a static permittivity of 19 to 107 by axis, from our DFT code's perturbation theory with r²SCAN. That functional gives this crystal a direct gap of only 0.51 eV, so the permittivity is a rough one, from a coarse k-mesh that avoids the points of high symmetry. Of three sites it is on the one that is lowest at a charge of +2, by 0.19 and 0.20 eV in PBEsol. Its other charges were started only there, and on another site its levels may differ.", "Aligned by the mean electrostatic potential, HSE06's valence-band top lies 0.12 eV below r²SCAN+rVV10's, and its conduction-band bottom 0.07 eV above r²SCAN+rVV10's, whose gap is 0.05 eV with the supercell's settings. Spin–orbit coupling is left out, and may narrow that gap by up to about 1 eV. Unless it is said below, a deep level stays put while those edges move, so its depth changes by that edge's shift.", "The defect is neutral at every Fermi level, with no level in the gap.", "At a charge of 0, it has 5 Te at 2.92 to 3.15 Å, where In had 5 Te at 2.82 to 2.99 Å, and lies 0.5 Å off the site.", "These energies put the crystal 69 meV per atom above its competing phases of other formulas, so it is taken as level with them, which narrows the chemical potentials' range or fixes them.", "No run was made at a negative charge, since the search stops where PBEsol shows no level of the defect's own for more electrons, so such a state isn't ruled out.", "No growth is in equilibrium with so unstable a crystal. Its own atoms' chemical potentials are on average 0.07 eV higher than those that are used, and one element's may be many times that, which would shift the formation energies, but not the levels.", "The remaining notes are on the crystal's structure and ground state.", "Spin–orbit coupling takes the ground state's density of states at the Fermi level from 0.00 to 0.02 per eV per atom."]}, "run_times": {"this_property": ["Our DFT code, r²SCAN single point (20 atoms, 18 k-points): 22 s on 4 vCPUs (AMD EPYC).", "Our DFT code, r²SCAN single point (20 atoms, 70 k-points): 16 s on 16 vCPUs (AMD EPYC).", "Our DFT code, r²SCAN single point with band energies, 4 runs (20 atoms, 40 k-points): from 16 s (bands at 15 k-points) to 37 s (bands at 83 k-points) on 16 vCPUs (AMD EPYC), summing to 91 s.", "Our DFT code, HSE06 single point with band energies, 5 runs (20 atoms, 18 k-points): from 5.8 min (bands at 10 k-points) to 11 min (bands at 6 k-points) on 32 vCPUs, summing to 41 min.", "Our DFT code, r²SCAN single point with band energies (20 atoms, 48 k-points, bands at 4 k-points): 16 s on 16 vCPUs (AMD EPYC).", "Our DFT code, r²SCAN DFPT permittivity and Born charges with their ground state (20 atoms, 15 k-points): 6.9 min on 16 vCPUs (AMD EPYC).", "Our DFT code, r²SCAN DFPT Γ-point phonons with their ground state (20 atoms, 15 k-points): 40 min on 16 vCPUs (AMD EPYC).", "pydefect, finite-size charge corrections, 7 runs: 3 to 4 s each on 4 vCPUs (AMD EPYC), summing to 23 s.", "Its runs, timed or not, include those on the perfect crystal, and any on an element, but not those behind its hull of competing phases."]}}